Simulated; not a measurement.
{"formula": "YFeGa", "space_group": "C2/m", "property": "electric field gradients and quadrupole couplings", "method": {"name": "r²SCAN", "program": "dft", "known_error": "In our tests on 74 crystals, none a known magnet or with a U, 83 quadrupole couplings lay typically 10% from the measured ones, but small ones can be far off, and in four salts with nearly degenerate d orbitals Fe's Mössbauer splittings were mostly 1.6 to 3 times too large."}, "notes": ["The gradients are for atoms at rest. Vzz is the tensor's principal value of largest size. A coupling is the size of eQVzz/h, for the isotope's tabulated quadrupole moment Q (Stone, IAEA, INDC(NDS)-0833, 2021).", "The gradients are those of the magnetic state, whose order, uneven filling of the orbitals or slight distortion can give a site a gradient or an asymmetry that the structure's symmetry forbids. Where it makes a site's atoms differ, the largest is given. An NQR line leaves out the hyperfine field of that order, which would split it.", "The remaining notes are on the crystal's structure and ground state.", "r²SCAN puts the magnetic metals Cr, Fe and Co too low in energy beside many of their compounds, so one that has been made can seem unstable, most of all where that element is among its competing phases.", "r²SCAN can give a metal moments that are too large, or that the real one lacks, and can choose the wrong order."], "caution": "Some of these results are doubtful; see the notes after them.", "structure": {"cell": {"a": 11.478, "b": 4.057, "c": 5.121, "beta": 102.12}, "sites": [["Y", "4i", 0.1169, 0, 0.3209], ["Fe", "4i", 0.2117, 0, 0.8841], ["Ga", "4i", 0.4109, 0, 0.1943]], "relaxed_in": "r²SCAN", "starting_structure": "a calculated one from the Alexandria database"}, "values": {"sites": {"Y": {"Vzz_1e21_V_per_m2": -3.55, "asymmetry": 0.03}, "Fe": {"Vzz_1e21_V_per_m2": -6.6, "asymmetry": 0.76}, "Ga": {"Vzz_1e21_V_per_m2": 8.59, "asymmetry": 0.6, "Vzz_axis": "at 82° to its shortest bond (to Fe)", "isotope": "69Ga", "quadrupole_coupling_size_MHz": 35.5, "highest_NQR_line_MHz": 18.8}}}, "ground_state": {"method": "r²SCAN", "program": "dft", "energy_above_hull_meV_per_atom": 243, "magnetic_order": "ferromagnetic", "kind_of_order_is_decided_in_this_method": false}, "notes_on_the_results": {"notes": ["By Löwdin's projections, Ga's p orbital along the axis of Vzz holds 0.80 electrons, and the two across it 0.90 each on average. These counts move charge from anions to cations, so they compare only between sites with like neighbours, and to about 0.03 electron. In our tests an imbalance of under 0.2 electron followed the gradient poorly.", "At Y and Fe, a coarser mesh of k-points may change the gradient by up to a quarter, or by 0.04 × 10²¹ V/m² where it is small.", "The remaining notes are on the crystal's structure and ground state.", "Another structure of this formula, one built by analogy with a form of YNiGa, in space group Pnma, lies 63 meV per atom below the crystal.", "The magnetic order is undecided, since the lowest states are too close to rank with confidence."]}, "run_times": {"this_property": ["r²SCAN single point with electric field gradients, 2 runs (6 atoms, spin-polarised): 61 s (1,944 k-points) and 2.3 min (3,822 k-points) on 16 vCPUs (Intel Xeon).", "r²SCAN single point (6 atoms, 1,024 k-points, spin-polarised): 67 s on 16 vCPUs (Intel Xeon).", "Together these used 70 vCPU-minutes."]}}